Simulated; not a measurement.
{"step": "SiBr2I* → SiBr2* + I*", "face": "C54-TiSi₂(131)", "about": "Part of a network of reactions for the thermal atomic layer deposition of TiSi2 on itself. The slab was cut from the crystal at rev-vdW-DF2's lattice (a = 4.805, b = 8.267, c = 8.541 Å), and is 7.5 Å thick, with its lowest 50% of atoms held and Si and Ti outermost. In rev-vdW-DF2 its surface energy is 10% above that of the lowest face that was tried, (111), at chemical potentials midway between those of the film's equilibria with its two neighbouring solids. In rev-vdW-DF2's tests of this slab with Cl, CO and an adatom, a finer k-mesh than the energies' moved an energy of adsorption by up to 0.01 eV (0.8%), a wider cell (where the site was the same) by 0.008 eV (0.5%), and more held layers by 0.01 eV (0.7%), where the percentages are of those energies' mean size. By rev-vdW-DF2's static energies this ending would take up more Si even at the film's Si-poor limit, so a lone fragment here binds to a face that would probably be partly covered. The film is taken to be this form of the crystal, though it may grow in another, or be amorphous.", "method": "Plane-wave PAW DFT in our DFT code. rev-vdW-DF2 made the structures and vibrations, from starts that learned potentials proposed, and r²SCAN+rVV10, optB88-vdW and RPBE are single points on those structures. optB88-vdW is close kin to rev-vdW-DF2, so their agreement shows little, and RPBE has no dispersion, so it binds large fragments too weakly. A star marks what is adsorbed. Each fragment is alone in its cell on a clean face, where a film that grows is crowded and rough. Energies are electronic, with no zero-point energy unless they say so. The slab is Ti24Si48, with its lowest 36 atoms held, in a cell of 1.11 nm² by 25 Å, with a dipole correction. Its k-mesh is 2×2 shifted for structures and 3×3 shifted for energies, which are extrapolated from a Gaussian smearing of 0.2 eV. Each energy had a search for lower electronic states. rev-vdW-DF2's also tested for a magnet, and the other methods have spin only where it found one. Wavenumbers are with the slab held still, so by the reduced mass the stretch of a bond to one of its atoms is too low, by up to about half where that atom is much the lighter. Reactants and products are each at their lowest found, and apart, from runs that aren't among those timed here. Atoms count as bonded within 1.22 times the sum of their covalent radii plus 0.1 Å, and hollows of different stacking aren't told apart.", "search": "The learned potential PET-MAD began 18 scans and 40 guesses with the bonds half made, and refined the lowest, which it also tried at 24 other places. Another learned potential climbed from 32 copies of the lowest tops. A second search began from a low pose of SiBr2I* that DFT had relaxed, and DFT also tried pulling that apart. DFT tried 5 of the lowest paths, and a lower one may exist. Moves between sites and conformers are taken to be faster than the step. One calculator jumped between all these structures, which is the likely cause of any warning on its trajectory's energy.", "known_errors": ["Against 15 barriers of small molecules on Ru, Rh, Ir and NiAl, derived from measurements (three are those of functionals that match molecular beams, one of them RPBE), the mean absolute error was 0.41 eV (46% of the mean size) in rev-vdW-DF2, 0.50 (55%) in r²SCAN+rVV10, 0.35 (39%) in optB88-vdW and 0.16 (18%) in RPBE. On average rev-vdW-DF2 put the 7 from the gas 0.56 eV (77%) too low, the 5 splittings on the surface 0.29 eV (31%) too low and the 3 recombinations 0.28 eV (22%) too high. In rev-vdW-DF2, 29 differences between them of over 0.2 eV (0.87 on average) were 58% off, and 86% had the right sign. So rev-vdW-DF2 missed our pass mark (0.2 eV and 25%, with differences under 50% off and 85% right in sign). RPBE met it. Trends between faces are barely tested. No measured case had a halogen, a precursor or a large ligand, or was on Mo or a silicide.", "A random 162 steps were searched again on PET-MAD alone, about three times as hard and from another seed. In rev-vdW-DF2 its top was over 0.1 eV lower (about 14% of a typical barrier) in 24, and that much higher in 11. Only 10 of the lower ones were converged saddles that lead to the products, and those were at most 0.5 eV lower.", "As a test of the program alone, VASP made r²SCAN+rVV10 single points on the same structures for 1099 steps of smaller fragments without spin. Its barriers differed from our DFT code's by a mean 0.004 eV (0.6% of their mean size), and by at most 0.03."], "outcome": "The top is a saddle that was converged on DFT's forces, with a negative curvature along its mode. DFT relaxations from its two sides gave the structures before and after it. Those could stop at 0.05 eV/Å, so either may be a shelf and no true minimum.", "top_above_the_reactants_eV": {"rev-vdW-DF2": 0.03, "r²SCAN+rVV10": 0.04, "optB88-vdW": 0.02, "RPBE": 0.04, "range": "0.02 eV, of values near zero (0.02 eV without RPBE)"}, "rates": {"about": "By transition-state theory, at kT/h over the highest in free energy of the top and the two sides, with no tunnelling, diffusion or count of equivalent paths. Where two fragments meet, a constant is per site, and is to be multiplied by both coverages. The adsorbate's atoms vibrate harmonically on a rigid slab, with imaginary modes and those under 50 cm⁻¹ raised to that, which understates the entropy of what is loosely bound.", "°C": [200, 300, 400], "forward": {"rev-vdW-DF2_zero_point_change_to_the_top_eV": -0.01, "rev-vdW-DF2_prefactor_over_the_top_at_300_°C_per_s": "2.4e+12", "log10_rate_constant_per_s": {"rev-vdW-DF2": [12.1, 12.2, 12.2], "r²SCAN+rVV10": [12.0, 12.1, 12.1], "optB88-vdW": [12.3, 12.3, 12.3], "RPBE": [12.0, 12.1, 12.1], "range": [0.3, 0.2, 0.2], "range_without_RPBE": [0.3, 0.2, 0.2]}}}, "in_rev-vdW-DF2": {"apart": {"SiBr2I*": "Si to 1 Si and 2 Ti; Br to 1 Ti; I to 1 Ti", "I*": "I to 1 Ti"}, "along_the_path": {"before": {"eV_against_the_top_on_the_structures_mesh": -0.03, "parting_Si2–I4_Å": 2.77, "bonded": "Si to 1 Si and 2 Ti; Br to 1 Ti; I to 1 Ti"}, "top": {"eV_against_the_top_on_the_structures_mesh": 0.0, "parting_Si2–I4_Å": 3.19, "bonded": "Si to 2 Ti; Br to 1 Ti; I to 1 Ti"}, "after": {"eV_against_the_top_on_the_structures_mesh": -0.25, "parting_Si2–I4_Å": 5.04, "bonded": "Si to 1 Si and 2 Ti; Br to 1 Ti; I to 1 Ti"}}, "at_the_top": {"bonds_to_the_slab_Å": {"Si2–Ti(s)": [2.45, 3.12], "Br3–Ti(s)": [2.54], "I4–Ti(s)": [2.73]}, "own_bonds_Å": {"Br1–Si2": 2.25, "Si2–Br3": 2.55}, "bader_charge_e": -0.84, "bader_charges_e": {"Br1": -0.62, "Si2": 0.76, "Br3": -0.54, "I4": -0.45}, "work_function_eV": {"clean": 4.38, "with_it": 4.88}, "d_band_centre_of_the_bonded_atoms_when_clean_eV": 1.04, "largest_move_of_a_slab_atom_Å": 0.14, "wavenumbers_cm-1": "62i 29 34 39 55 78 98 112 124 138 220 419", "structure_Å": "Br1 0.00 0.00 3.70; Si2 -0.85 0.78 1.76; Br3 -1.18 3.18 2.55; I4 -3.92 0.50 2.58; Ti(s) -0.36 0.35 -0.60; Ti(s) -1.27 3.33 0.02; Ti(s) -4.89 0.10 0.06"}}, "notes": ["SiBr2* has no energy, as it relaxed to SiBr* + Br*."], "run_times": ["a search for a fragment's poses with the learned potential PET-MAD (76 atoms): 567 s on 16 vCPUs (AMD EPYC).", "a search for a step's saddles with the learned potential PET-MAD, 2 runs (76 atoms): 865 to 1,213 s each on 16 vCPUs (AMD EPYC, Intel Xeon).", "rev-vdW-DF2 search for a saddle and its ends in our DFT code, with the learned potential PET-MAD choosing the steps, 3 runs (76 atoms): 274 to 568 s each on 16 vCPUs (AMD EPYC, Intel Xeon).", "rev-vdW-DF2 relaxation of a slab in our DFT code (72 atoms): 31 s on 16 vCPUs (AMD EPYC).", "rev-vdW-DF2 single point on a slab in our DFT code, with a search for lower electronic states, 3 runs (72 to 76 atoms): 14 to 344 s each on 16 vCPUs (AMD EPYC).", "r²SCAN+rVV10 single point on a slab in our DFT code, with a search for lower electronic states, 2 runs (72 to 76 atoms): 89 to 104 s each on 16 vCPUs (AMD EPYC).", "optB88-vdW single point on a slab in our DFT code, with a search for lower electronic states, 2 runs (72 to 76 atoms): 31 to 36 s each on 16 vCPUs (AMD EPYC).", "RPBE single point on a slab in our DFT code, with a search for lower electronic states, 2 runs (72 to 76 atoms): 40 to 53 s each on 16 vCPUs (AMD EPYC, Intel Xeon).", "searches for saddles and their ends with a learned potential, and not DFT (76 atoms): 22 s on one shared H100.", "rev-vdW-DF2 force constants of an adsorbate by finite differences in our DFT code (76 atoms): 345 s on 16 vCPUs (AMD EPYC)."]}